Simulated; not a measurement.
{"formula": "Cs2KRhF6", "space_group": "Fm-3m", "property": "electric field gradients and quadrupole couplings", "method": {"name": "r²SCAN", "program": "dft", "known_error": "In our tests on 74 crystals, 83 quadrupole couplings of various elements lay typically 10% from the measured ones, and within 25% four times in five, though small ones can be far off."}, "notes": ["The gradients are for atoms at rest. Vzz is the tensor's principal value of largest size.", "The remaining notes are on the crystal's structure and ground state.", "In our tests on compounds of Rh, Ir, Pd, Pt or Au with oxygen or a halogen, the gap in r²SCAN was typically 30 to 50% narrower than HSE06's, which may itself be too wide."], "values": {"sites": {"Cs": {"Vzz_1e21_V_per_m2": 0.0}, "K": {"Vzz_1e21_V_per_m2": 0.0}, "Rh": {"Vzz_1e21_V_per_m2": 0.0}, "F": {"Vzz_1e21_V_per_m2": 13.8, "asymmetry": 0.0, "Vzz_axis": "along ⟨100⟩ (towards a neighbouring Rh)"}}}, "structure": {"cell": {"a": 9.062}, "sites": [["Cs", "8c", 0.25, 0.25, 0.25], ["K", "4a", 0, 0, 0], ["Rh", "4b", 0.5, 0.5, 0.5], ["F", "24e", 0.2804, 0, 0]], "relaxed_in": "r²SCAN", "starting_structure": "a calculated one from the Materials Project"}, "ground_state": {"method": "r²SCAN", "program": "dft", "energy_above_hull_meV_per_atom": 0, "magnetic_order": "none"}, "notes_on_the_results": {"notes": ["Among the atoms of F, Vzz lies along 3 different directions.", "By Löwdin's projections, F's p orbital along the axis of Vzz holds 1.75 electrons, and the two across it 1.93 each on average. These counts move charge from anions to cations, so they compare only between sites with like neighbours, and to about 0.03 electron. In our tests an imbalance of under 0.2 electron followed the gradient poorly."]}, "run_times": {"this_property": ["r²SCAN single point with electric field gradients (10 atoms, 6×6×6 k-mesh): 7 s on 4 vCPUs (AMD EPYC).", "r²SCAN single point (10 atoms, 6×6×6 k-mesh): 6 s on 4 vCPUs (AMD EPYC).", "Together these used 52 vCPU-seconds."]}}